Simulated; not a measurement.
{"formula": "RuIr3", "space_group": "Pm-3m", "property": "orbital make-up of the electronic states", "method": {"name": "r²SCAN, with Löwdin's projections of the states", "program": "our DFT code", "known_error": "In our tests on 61 crystals, our DFT code and VASP agreed within 0.05 eV on a centre and 1 point on a share nine times in ten, but another choice of orbitals often changes a share by 10 to 60% of itself, and typically moves a centre by 0.1 eV, or by 0.3 for an early metal's d and 0.7 for a metal's p."}, "notes": ["Our DFT code projects the states on free atoms' orbitals, made orthogonal by Löwdin's method, and our own script averages over energy, so counts and shares are approximate.", "A shell's centre is the mean energy of the middle 80% of its filled states, over all its element's atoms, and its marks are the means around their 10% and 90% points. Its count includes its share of the bonds, so a formally empty shell has one too.", "Energies are from the Fermi level, and states are counted down to −12 eV. A shell may have gaps between its marks, so its centre is a mean and needn't be a level. Weight in a distant band can pull a mark far out, and the centre too.", "Densities of states are of both spins, and are converged to about 5%, except beside narrow peaks and in dips. Those at the Fermi level are averaged over about 0.1 eV, so beside a steep edge they take in its tail.", "The rest of the states lies in shells that aren't named, such as most elements' outer s, or in no orbital, as between the atoms. Most metals' empty p shells aren't projected on, so their neighbours' counts and shares take in part of that weight.", "These states are calculated without spin–orbit coupling, which would split Ir 5d."], "structure": {"cell": {"a": 3.827}, "sites": [["Ru", "1a", 0, 0, 0], ["Ir", "3c", 0, 0.5, 0.5]], "relaxed_in": "r²SCAN", "starting_structure": "a calculated one from the Alexandria database"}, "values": {"filled_shells": {"Ru 4d": {"electrons_per_atom": 7.2, "centre_eV": -3.29, "lower_mark_eV": -6.6, "upper_mark_eV": -0.6}, "Ir 5d": {"electrons_per_atom": 7.8, "centre_eV": -3.98, "lower_mark_eV": -6.8, "upper_mark_eV": -1.1}}, "states_at_the_fermi_level_per_eV_per_atom": 0.83, "mean_states_per_eV_per_atom_in_ranges_from_the_fermi_level": {"−1.5 to 0 eV": 0.92, "−0.3 to 0 eV": 0.88, "0 to 0.3 eV": 0.88, "0 to 1.5 eV": 1.13}, "shares_at_the_fermi_level_percent": {"Ir 5d": 63, "Ru 4d": 32, "the rest": 5}, "states_at_the_fermi_level_per_eV_per_atom_of_its_element": {"Ru 4d": 1.05, "Ir 5d": 0.69}}, "ground_state": {"method": "r²SCAN", "program": "our DFT code", "energy_above_hull_meV_per_atom": 3, "magnetic_order": "none"}, "notes_on_the_results": {"notes": ["Within 1.5 eV of the Fermi level the density of states, per eV and atom and averaged over about 0.1 eV, is highest (1.52) at +1.00 eV. Within 1.5 eV of the Fermi level it is lowest (0.78) at −0.55 eV."]}, "run_times": {"this_property": ["Our DFT code, r²SCAN single point with density of states (4 atoms, 9×9×9 k-mesh, 17×17×17 k-mesh for the density of states): 8 s on 4 vCPUs (AMD EPYC)."]}}